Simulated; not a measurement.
{"formula": "Cr2XeF10", "space_group": "P-1", "property": "electric field gradients and quadrupole couplings", "method": {"name": "r²SCAN+U+rVV10 (U = 1 eV on Cr)", "program": "dft", "known_error": "In our tests on 74 crystals, none a known magnet or with a U, 83 quadrupole couplings lay typically 10% from the measured ones, but small ones can be far off, and in four salts with nearly degenerate d orbitals Fe's Mössbauer splittings were mostly 1.6 to 3 times too large."}, "notes": ["The gradients are for atoms at rest. Vzz is the tensor's principal value of largest size. A coupling is the size of eQVzz/h, for the isotope's tabulated quadrupole moment Q (Stone, IAEA, INDC(NDS)-0833, 2021). A site's number counts its element's sites in the structure's order.", "Spin–orbit coupling is left out, which can move the gradients at and beside Xe. In our tests it moved some heavy elements' by next to nothing, and Bi's in Bi₂Se₃ by over half.", "The gradients are those of the magnetic state, whose order, uneven filling of the orbitals or slight distortion can give a site a gradient or an asymmetry that the structure's symmetry forbids. Where it makes a site's atoms differ, the largest is given. An NQR line leaves out the hyperfine field of that order, which would split it.", "The remaining notes are on the crystal's structure and ground state.", "In our tests on five chlorides and bromides, the gap in r²SCAN with a U was up to 1.5 eV too narrow. We have tested no fluoride, whose gap may be several eV too narrow.", "r²SCAN+U+rVV10 can choose the wrong magnetic order, or give one to a crystal that really has none."], "caution": "Some of these results are doubtful; see the notes after them.", "values": {"sites": {"Cr1": {"Vzz_1e21_V_per_m2": 7.55, "asymmetry": 0.09, "Vzz_axis": "towards a neighbouring F", "isotope": "53Cr", "quadrupole_coupling_size_MHz": 27.4, "highest_NQR_line_MHz": 13.7}, "Cr2": {"Vzz_1e21_V_per_m2": -8.76, "asymmetry": 0.43, "Vzz_axis": "towards a neighbouring F", "isotope": "53Cr", "quadrupole_coupling_size_MHz": 31.8, "highest_NQR_line_MHz": 16.4}, "Cr3": {"Vzz_1e21_V_per_m2": 7.25, "asymmetry": 0.24, "Vzz_axis": "towards a neighbouring F", "isotope": "53Cr", "quadrupole_coupling_size_MHz": 26.3, "highest_NQR_line_MHz": 13.3}, "Cr4": {"Vzz_1e21_V_per_m2": -6.55, "asymmetry": 0.45, "Vzz_axis": "towards a neighbouring F", "isotope": "53Cr", "quadrupole_coupling_size_MHz": 23.8, "highest_NQR_line_MHz": 12.3}, "Xe1": {"Vzz_1e21_V_per_m2": 255, "asymmetry": 0.03, "isotope": "131Xe", "quadrupole_coupling_size_MHz": 702, "highest_NQR_line_MHz": 351}, "Xe2": {"Vzz_1e21_V_per_m2": 254, "asymmetry": 0.02, "isotope": "131Xe", "quadrupole_coupling_size_MHz": 700, "highest_NQR_line_MHz": 350}, "F1": {"Vzz_1e21_V_per_m2": 12.9, "asymmetry": 0.44}, "F2": {"Vzz_1e21_V_per_m2": 14.5, "asymmetry": 0.12}, "F3": {"Vzz_1e21_V_per_m2": 10.2, "asymmetry": 0.75}, "F4": {"Vzz_1e21_V_per_m2": 10.2, "asymmetry": 0.69}, "F5": {"Vzz_1e21_V_per_m2": 10.4, "asymmetry": 0.99}, "F6": {"Vzz_1e21_V_per_m2": 10.6, "asymmetry": 0.79}, "F7": {"Vzz_1e21_V_per_m2": -11.1, "asymmetry": 0.96}, "F8": {"Vzz_1e21_V_per_m2": 12.5, "asymmetry": 0.25}, "F9": {"Vzz_1e21_V_per_m2": 13.4, "asymmetry": 0.46}, "F10": {"Vzz_1e21_V_per_m2": 13.1, "asymmetry": 0.47}, "F11": {"Vzz_1e21_V_per_m2": 14.4, "asymmetry": 0.06}, "F12": {"Vzz_1e21_V_per_m2": 10.2, "asymmetry": 0.59}, "F13": {"Vzz_1e21_V_per_m2": 29.9, "asymmetry": 0.01}, "F14": {"Vzz_1e21_V_per_m2": -10.7, "asymmetry": 0.92}, "F15": {"Vzz_1e21_V_per_m2": -10.5, "asymmetry": 0.91}, "F16": {"Vzz_1e21_V_per_m2": 16.8, "asymmetry": 0.35}, "F17": {"Vzz_1e21_V_per_m2": 9.81, "asymmetry": 0.55}, "F18": {"Vzz_1e21_V_per_m2": 10.5, "asymmetry": 0.92}, "F19": {"Vzz_1e21_V_per_m2": 32.3, "asymmetry": 0.0}, "F20": {"Vzz_1e21_V_per_m2": 16.1, "asymmetry": 0.49}}}, "structure": {"cell": {"a": 8.357, "b": 9.118, "c": 10.274, "alpha": 77.2, "beta": 81.1, "gamma": 87.84}, "sites": [["Cr", "2i", 0.0856, 0.3406, 0.2085], ["Cr", "2i", 0.1039, 0.7443, 0.0608], ["Cr", "2i", 0.2143, 0.2522, 0.5241], ["Cr", "2i", 0.2899, 0.0802, 0.8749], ["Xe", "2i", 0.2999, 0.8784, 0.4301], ["Xe", "2i", 0.4223, 0.4843, 0.7745], ["F", "2i", 0.0554, 0.6496, 0.926], ["F", "2i", 0.0611, 0.5635, 0.1845], ["F", "2i", 0.0674, 0.1275, 0.5109], ["F", "2i", 0.0895, 0.654, 0.6744], ["F", "2i", 0.0946, 0.3886, 0.5781], ["F", "2i", 0.1066, 0.1494, 0.2291], ["F", "2i", 0.1036, 0.8394, 0.1871], ["F", "2i", 0.1306, 0.2233, 0.9204], ["F", "2i", 0.1291, 0.9287, 0.9263], ["F", "2i", 0.2213, 0.3493, 0.3395], ["F", "2i", 0.2154, 0.1389, 0.7056], ["F", "2i", 0.2541, 0.3927, 0.0827], ["F", "2i", 0.262, 0.6787, 0.4023], ["F", "2i", 0.3068, 0.7059, 0.0277], ["F", "2i", 0.3375, 0.0457, 0.0348], ["F", "2i", 0.3617, 0.0925, 0.4596], ["F", "2i", 0.405, 0.3306, 0.5222], ["F", "2i", 0.4259, 0.9627, 0.806], ["F", "2i", 0.4098, 0.7003, 0.7382], ["F", "2i", 0.4452, 0.2394, 0.8161]], "relaxed_in": "r²SCAN+U+rVV10 (U = 1 eV on Cr)", "starting_structure": "a measured one from the Crystallography Open Database"}, "ground_state": {"method": "r²SCAN+U+rVV10", "program": "dft", "energy_above_hull_meV_per_atom": 3, "magnetic_order": "ferrimagnetic", "kind_of_order_is_decided_in_this_method": false}, "notes_on_the_results": {"notes": ["By Löwdin's projections, Cr1's d orbitals hold 3.94 electrons, and dxy + dx²−y² − (dxz + dyz)/2 − dz² is +0.25, with z along the axis of Vzz; Cr2's d orbitals hold 3.93 electrons, and dxy + dx²−y² − (dxz + dyz)/2 − dz² is −0.48, with z along the axis of Vzz; Cr3's d orbitals hold 3.95 electrons, and dxy + dx²−y² − (dxz + dyz)/2 − dz² is +0.23, with z along the axis of Vzz. These counts move charge from anions to cations, so they compare only between sites with like neighbours, and to about 0.03 electron. A positive imbalance makes Vzz more positive, but uneven p orbitals, which aren't counted, often outweigh it.", "Where the asymmetry is near 1, Vzz's sign and axis say little.", "The remaining notes are on the crystal's structure and ground state.", "The magnetic order is undecided, since the lowest states are too close to rank with confidence.", "The electrons with a U may settle in several states, and this is the lowest that a search found in this cell."]}, "run_times": {"this_property": ["r²SCAN+U+rVV10 single point with electric field gradients (52 atoms, 48 k-points, spin-polarised): 3.5 min on 16 vCPUs (AMD EPYC).", "r²SCAN+U+rVV10 single point (52 atoms, 48 k-points, spin-polarised): 4.0 min on 16 vCPUs (AMD EPYC).", "Together these used 2.0 vCPU-hours."]}}